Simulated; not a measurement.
{"formula": "Al2S2ICl", "space_group": "Cm", "property": "band gap", "method": {"name": "HSE06, without phonons or spin–orbit coupling, but for the values that name the coupling", "program": "dft", "known_error": "In our tests on 150 semiconductors to which it gave 1 to 4 eV, HSE06 missed the measured gap by 0.3 eV on average, and was up to about 1 eV too narrow in ionic ones."}, "notes": ["HSE06's band edges were sought on its k-mesh, at points where the ground state's bands lie at or near their edges, and where its own levels pointed to a narrower gap. So a place that symmetry doesn't fix is usually taken from those bands, and is only rough.", "The change that spin–orbit coupling makes to the gap is from HSE06 made self-consistent with it.", "In our tests on 16 gaps under 4 eV, HSE06 with the coupling was 0.2 eV narrower than measured on average, and it can be 1 eV narrower in an ionic crystal.", "Coordinates of k are in the reciprocal axes of the conventional cell."], "caution": "The crystal's structure or ground state is in some doubt; see the notes after the results.", "values": {"band_gap_eV": 2.77, "gap_type": "direct", "valence_top_at": "near k = (0.57, 0, 0.05)", "conduction_bottom_at": "near k = (0.57, 0, 0.05)", "least_direct_gap_eV": 2.77, "band_gap_with_spin_orbit_eV": 2.7, "gap_type_with_spin_orbit": "indirect, but nearly direct", "least_direct_gap_with_spin_orbit_eV": 2.71}, "structure": {"cell": {"a": 14.217, "b": 3.743, "c": 6.861, "beta": 115.02}, "sites": [["Al", "2a", 0, 0, 0], ["Al", "2a", 0.3518, 0, 0.09], ["S", "2a", 0.5302, 0, 0.2134], ["S", "2a", 0.8198, 0, 0.8758], ["I", "2a", 0.2875, 0, 0.3719], ["Cl", "2a", 0.0608, 0, 0.7693]], "relaxed_in": "r²SCAN+rVV10", "starting_structure": "a calculated one from the Open Quantum Materials Database"}, "ground_state": {"method": "r²SCAN+rVV10", "program": "dft", "energy_above_hull_meV_per_atom": 46, "band_gap_eV": 2.28, "band_gap_with_spin_orbit_eV": 2.22, "magnetic_order": "none"}, "notes_on_the_results": {"notes": ["The valence bands are as high at the zone-boundary point k = (1, 0, 0), to within 0.01 eV.", "The remaining notes are on the crystal's structure and ground state.", "The crystal's relaxation moved far from the starting structure."]}, "run_times": {"this_property": ["HSE06 single point with band energies, 2 runs (6 atoms): 10 s (72 k-points, bands at 5 k-points) and 13 s (36 k-points, bands at 2 k-points) on 16 vCPUs (AMD EPYC).", "HSE06+SOC single point with band energies (6 atoms, 36 k-points, bands at 2 k-points): 63 s on 16 vCPUs (Intel Xeon).", "Together these used 23 vCPU-minutes."]}}